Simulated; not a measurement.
{"formula": "C9H18O5", "space_group": "P2_1", "property": "effective masses", "method": {"name": "r²SCAN+rVV10 without spin–orbit coupling or phonons, as the bare bands' conductivity masses, averaged over each edge's carriers at 300 K", "program": "The DFT code and BoltzTraP2 26.3.1"}, "notes": ["A carrier's mass is the harmonic mean over directions.", "The distance to the next band is the least at one k-point, among the states within 0.1 eV of the edge.", "A density-of-states mass gives the effective density of states at 300 K, and can lie under the conductivity mass where a band isn't parabolic.", "Coordinates of k are in the reciprocal axes of the conventional cell.", "The remaining notes are on the crystal's structure and ground state.", "In a crystal of molecules, the gap in r²SCAN+rVV10 was typically 35 to 45% narrower than by G₀W₀ in our tests."], "caution": "Some of these results are doubtful; see the notes after them.", "values": {"electron_mass_mₑ": 1.8, "electron_masses_by_direction_mₑ": {"at 9° from the normal to the bc plane": 1.2, "along b": 1.6, "at 9° from c": 4.6}, "electron_density_of_states_mass_mₑ": 2.7, "effective_density_of_conduction_states_at_300_K_per_cm3": 1.1e+20, "conduction_bottom_at": "near k = (0.04, 0, −0.25)", "distance_to_the_next_conduction_band_eV": 0.0, "hole_mass_mₑ": 7.1, "hole_masses_by_direction_mₑ": {"along b": 3.7, "at 6° from [10−1]": 12, "at 31° from the normal to the bc plane": 14}, "hole_density_of_states_mass_mₑ": 5.8, "effective_density_of_valence_states_at_300_K_per_cm3": 3.5e+20, "valence_top_at": "zone-boundary point k = (0.5, 0, 0)", "distance_to_the_next_valence_band_eV": 0.01}, "structure": {"cell": {"a": 4.886, "b": 8.977, "c": 10.442, "beta": 90.82}, "sites": [["C", "2a", 0.0449, 0, 0.3821], ["C", "2a", 0.2076, 0.1159, 0.3101], ["C", "2a", 0.2071, 0.8815, 0.4554], ["C", "2a", 0.2292, 0.9494, 0.1138], ["C", "2a", 0.2327, 0.7071, 0.2535], ["C", "2a", 0.3147, 0.7866, 0.1289], ["C", "2a", 0.3155, 0.5428, 0.2452], ["C", "2a", 0.3683, 0.7672, 0.377], ["C", "2a", 0.3911, 0.0519, 0.2068], ["H", "2a", 0.0092, 0.9588, 0.1299], ["H", "2a", 0.0087, 0.7125, 0.2595], ["H", "2a", 0.0602, 0.8207, 0.5139], ["H", "2a", 0.0928, 0.4448, 0.6862], ["H", "2a", 0.0868, 0.5591, 0.5509], ["H", "2a", 0.1197, 0.2888, 0.2007], ["H", "2a", 0.1052, 0.9829, 0.9369], ["H", "2a", 0.214, 0.7263, 0.05], ["H", "2a", 0.2329, 0.4836, 0.3279], ["H", "2a", 0.34, 0.178, 0.3777], ["H", "2a", 0.3471, 0.9348, 0.5245], ["H", "2a", 0.3738, 0.4547, 0.0752], ["H", "2a", 0.3054, 0.6886, 0.8191], ["H", "2a", 0.3629, 0.2004, 0.949], ["H", "2a", 0.4079, 0.6725, 0.441], ["H", "2a", 0.4279, 0.3082, 0.6463], ["H", "2a", 0.449, 0.4861, 0.7466], ["H", "2a", 0.4609, 0.0338, 0.7504], ["O", "2a", 0.0168, 0.2178, 0.2528], ["O", "2a", 0.2182, 0.4678, 0.1326], ["O", "2a", 0.2783, 0.9945, 0.9847], ["O", "2a", 0.3964, 0.2798, 0.8874], ["O", "2a", 0.5152, 0.171, 0.1405]], "relaxed_in": "r²SCAN+rVV10", "starting_structure": "a measured one from the Crystallography Open Database"}, "ground_state": {"method": "r²SCAN+rVV10", "program": "dft", "energy_above_hull_meV_per_atom": 150, "magnetic_order": "none"}, "notes_on_the_results": {"notes": ["HSE06 puts the conduction bottom at Γ, so the electrons' masses may differ from these."], "on_the_method": {"known_error": "We have no test on crystals of molecules or on bands as narrow as its holes', whose masses depend strongly on the functional, and whose real carriers often hop as small polarons."}}, "run_times": {"this_property": ["r²SCAN+rVV10 single point with band energies, 7 runs (64 atoms, 24 k-points): from 8 s (bands at 1 k-point) to 2.4 min (bands at 320 k-points) on 16 vCPUs, summing to 5.6 min.", "BoltzTraP2, band interpolation and Boltzmann transport (64 atoms, 7 bands, 529 irreducible k-points): 20 s on 4 vCPUs (Intel Xeon).", "Together these used 91 vCPU-minutes."]}}